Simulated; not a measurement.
{"formula": "CaPuGe2O7", "space_group": "C2", "property": "band gap", "method": {"name": "HSE06, without phonons or spin–orbit coupling", "program": "dft", "known_error": "We have no test on such magnets, and in our tests on four magnetic dioxides of actinides HSE06 missed the measured gap by 0.3 eV on average."}, "notes": ["The least direct gap is taken within one spin.", "Spin–orbit coupling, which is left out, splits a partly filled f shell, and may change this gap markedly.", "Coordinates of k are in the reciprocal axes of the conventional cell.", "The remaining notes are on the crystal's structure and ground state.", "A partly filled 5f shell has several states in r²SCAN, and a calculation can end in one that is up to 0.1 eV per atom above the lowest, with another gap and another ranking of the magnetic orders.", "r²SCAN puts the filled 5f levels of plutonium too high and the empty ones too low, so the real gap may be much wider than r²SCAN's, as it was by 1.5 to 2 eV in our tests of three dioxides.", "r²SCAN can choose the wrong magnetic order, or give one to a crystal that really has none."], "caution": "The crystal's structure or ground state is in some doubt; see the notes after the results.", "structure": {"cell": {"a": 7.099, "b": 9.267, "c": 4.954, "beta": 102.37}, "sites": [["Ca", "2a", 0, 0, 0], ["Pu", "2a", 0, 0.6131, 0], ["Ge", "4c", 0.2195, 0.2928, 0.414], ["O", "2b", 0, 0.2439, 0.5], ["O", "4c", 0.1103, 0.802, 0.2746], ["O", "4c", 0.2087, 0.4518, 0.2226], ["O", "4c", 0.2437, 0.6431, 0.7858]], "relaxed_in": "r²SCAN", "starting_structure": "a calculated one from the Alexandria database"}, "values": {"band_gap_eV": 3.42, "gap_type": "indirect", "valence_top_at": "zone-boundary point k = (0, 0, 0.5)", "conduction_bottom_at": "zone-boundary point k = (0, 1, 0)", "least_direct_gap_eV": 3.46, "least_direct_gap_at": "zone-boundary point k = (0, 0, 0.5)", "band_gap_with_spin_orbit_eV": null}, "ground_state": {"method": "r²SCAN", "program": "dft", "energy_above_hull_meV_per_atom": 62, "band_gap_eV": 1.3, "band_gap_with_spin_orbit_eV": 1.4, "magnetic_order": "ferromagnetic", "kind_of_order_is_decided_in_this_method": false}, "notes_on_the_results": {"notes": ["Both edges belong to the majority spin.", "HSE06 with spin–orbit coupling isn't set up here for magnets. The change that the coupling makes in r²SCAN would leave a gap of 3.52 eV, but what it does to this partly filled shell there needn't hold in HSE06.", "The remaining notes are on the crystal's structure and ground state.", "The ground state's moments on plutonium are the spins alone, without the orbital moments that spin–orbit coupling brings. The real moments on plutonium, and their order, may be quite different, or they may vanish.", "The magnetic order is undecided, since the lowest states are too close to rank with confidence.", "A distortion to a lower symmetry strains the crystal by up to 0.5% and shifts atoms by up to 0.05 Å, which is averaged out in the structure that is given."]}, "run_times": {"this_property": ["HSE06 single point with band energies, 2 runs (11 atoms, 48 k-points, bands at 6 k-points, spin-polarised): 13 min each on 16 vCPUs (Intel Xeon).", "PBEsol+U single point, 2 runs (11 atoms, 18 k-points, spin-polarised): 13 to 26 s each on 4 vCPUs (Intel Xeon).", "PBEsol+U search for the lowest filling of the orbitals (11 atoms, 18 k-points, spin-polarised, light settings): 39 s on 4 vCPUs (Intel Xeon).", "Together these used 6.9 vCPU-hours."]}}